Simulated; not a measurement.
{"formula": "Cd2MnPuO6", "space_group": "R-3", "property": "orbital make-up of the electronic states", "method": {"name": "r²SCAN+U (U = 1.7 eV on Mn and 1 eV on Pu), with Löwdin's projections of the states", "program": "dft", "known_error": "We haven't tested it with a U on an f shell, and without a U another choice of orbitals often changes a share by 10 to 60% of itself, and typically moves a centre by 0.1 eV, or by 0.3 for an early metal's d and 0.7 for a metal's p."}, "notes": ["The DFT code projects the states on free atoms' orbitals, made orthogonal by Löwdin's method, and our own script averages over energy, so counts and shares are approximate.", "A shell's centre is the mean energy of the middle 80% of its filled states, over all its element's atoms, and its marks are the means around their 10% and 90% points. Its count includes its share of the bonds, so a formally empty shell has one too.", "What a shell has below the lowest energy that is counted, as in the 2s bands of N, O and F, is left out, so its count can be short.", "In our tests against measurement (in arXiv:1505.05245 and arXiv:2007.11150), r²SCAN put the d states of Zn and Cd 1.6 to 3.2 eV too high.", "Energies are from the valence-band top, and states are counted down to −12 eV, or −17 for Cd 4d. A shell may have gaps between its marks, so its centre is a mean and needn't be a level. Weight in a distant band can pull a mark far out, and the centre too.", "The U lowers the filled states of the shell that it acts on and raises the empty ones, so these figures depend on its size.", "In reality the 5f states of Pu are much changed by spin–orbit coupling and by correlation, which are left out, so their figures are only a rough guide.", "The shares of the highest filled and the lowest empty state are means over any states that are degenerate with them. Those within 0.3 eV can differ, since a flatter band nearby can outweigh that state.", "The rest of the states lies in shells that aren't named, such as most elements' outer s, or in no orbital, as between the atoms. Most metals' empty p shells aren't projected on, so their neighbours' counts and shares take in part of that weight.", "The d shell of Pu is wide enough to take in part of the neighbours' states, so its weight in the filled states can be too high.", "The remaining notes are on the crystal's structure and ground state.", "In our tests on oxides, the gap in r²SCAN with a U missed measured ones by 0.5 eV on average, and was about as often too wide as too narrow.", "With spin–orbit coupling a gap in r²SCAN+U is usually too narrow, so it needn't be nearer the real one than the gap without.", "r²SCAN+U can choose the wrong magnetic order, or give one to a crystal that really has none."], "caution": "The crystal's structure or ground state is in some doubt; see the notes after the results.", "structure": {"cell": {"a": 5.467, "c": 14.632}, "sites": [["Cd", "6c", 0, 0, 0.2747], ["Mn", "3a", 0, 0, 0], ["Pu", "3b", 0, 0, 0.5], ["O", "18f", -0.0196, 0.3877, 0.2589]], "relaxed_in": "r²SCAN+U (U = 1.7 eV on Mn and 1 eV on Pu)", "starting_structure": "a calculated one from the Alexandria database"}, "values": {"filled_shells": {"Cd 4d": {"electrons_per_atom": 9.9, "centre_eV": -7.52, "lower_mark_eV": -7.8, "upper_mark_eV": -6.1}, "Mn 3d": {"electrons_per_atom": 4.7, "centre_eV": -4.48, "lower_mark_eV": -6.0, "upper_mark_eV": -2.0}, "Pu 6d": {"electrons_per_atom": 1.6, "centre_eV": -4.0, "lower_mark_eV": -6.3, "upper_mark_eV": -2.1}, "Pu 5f": {"electrons_per_atom": 4.8, "centre_eV": -1.54, "lower_mark_eV": -3.5, "upper_mark_eV": -0.4}, "O 2p": {"electrons_per_atom": 4.9, "centre_eV": -3.0, "lower_mark_eV": -5.6, "upper_mark_eV": -1.2}}, "shares_within_0.3_eV_of_the_valence_band_top_percent": {"Pu 5f": 54, "O 2p": 40, "Mn 3d": 1, "Cd 4d": 1, "the rest": 3}, "shares_within_0.3_eV_of_the_conduction_band_bottom_percent": {"Pu 5f": 41, "Mn 3d": 29, "O 2p": 20, "Pu 6d": 3, "the rest": 7}, "shares_of_the_highest_filled_state_percent": {"Pu 5f": 60, "O 2p": 38, "the rest": 2}, "shares_of_the_lowest_empty_state_percent": {"Mn 3d": 52, "O 2p": 28, "Pu 6d": 10, "the rest": 9}, "other_spins_edge_below_the_valence_band_top_eV": 0.96, "other_spins_edge_above_the_conduction_band_bottom_eV": 0.83, "top_and_bottom_have_opposite_spins": false}, "ground_state": {"method": "r²SCAN+U", "program": "dft", "energy_above_hull_meV_per_atom": 123, "magnetic_order": "ferromagnetic", "kind_of_order_is_decided_in_this_method": false}, "notes_on_the_results": {"notes": ["The remaining notes are on the crystal's structure and ground state.", "The ground state's moments on plutonium are the spins alone, without the orbital moments that spin–orbit coupling brings. The real moments on plutonium, and their order, may be quite different, or they may vanish.", "The magnetic order is undecided, since the lowest states are too close to rank with confidence.", "The gap depends on the order: in r²SCAN+U and on the same k-points, another state, with opposed spins and no net moment, has a gap that is 0.21 eV wider.", "The electrons with a U may settle in several states, and this is the lowest that a search found in this cell."]}, "run_times": {"this_property": ["r²SCAN+U single point with density of states (10 atoms, 6×6×6 k-mesh, 12×12×12 k-mesh for the density of states, spin-polarised): 50 s on 16 vCPUs (Intel Xeon)."]}}